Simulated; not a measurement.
{"fragment": "SiH3", "formula": "SiH3", "face": "Mo₃Si(110)", "about": "Part of a network of reactions for the thermal atomic layer deposition of Mo3Si on itself. The slab was cut from the crystal at rev-vdW-DF2's lattice (a = 4.891 Å), and is 6.7 Å thick, with its lowest 44% of atoms held and Si outermost. In rev-vdW-DF2 it had the lowest surface energy of 15 endings of 5 low-index faces that aren't polar, each in its smallest cell, at chemical potentials midway between those of the film's equilibria with its two neighbouring solids. In rev-vdW-DF2's tests of this slab with Cl, CO and an adatom, a finer k-mesh than the energies' moved an energy of adsorption by up to 0.008 eV (0.5%), a wider cell (where the site was the same) by 0.005 eV (0.3%), and more held layers by 0.05 eV (3.1%), where the percentages are of those energies' mean size.", "method": "Plane-wave PAW DFT. rev-vdW-DF2 made the structures and vibrations, from starts that learned potentials proposed, and r²SCAN+rVV10, optB88-vdW and RPBE are single points on those structures. optB88-vdW is close kin to rev-vdW-DF2, so their agreement shows little, and RPBE has no dispersion, so it binds large fragments too weakly. A star marks what is adsorbed. Each fragment is alone in its cell on a clean face, where a film that grows is crowded and rough. Energies are electronic, with no zero-point energy unless they say so. The slab is Mo48Si24, with its lowest 32 atoms held, in a cell of 1.35 nm² by 22.5 Å, with a dipole correction. Its k-mesh is 2×2 shifted for structures and 3×3 shifted for energies, which are extrapolated from a Gaussian smearing of 0.2 eV. Each energy had a search for lower electronic states. rev-vdW-DF2's also tested for a magnet, and the other methods have spin only where it found one. Free molecules and solids were relaxed in rev-vdW-DF2 too, in cells and meshes of their own, and each method has one cutoff for them and the slab. Atoms count as bonded within 1.22 times the sum of their covalent radii plus 0.1 Å, and hollows of different stacking aren't told apart. Wavenumbers are with the slab held still, so by the reduced mass the stretch of a bond to one of its atoms is too low, by up to about half where that atom is much the lighter.", "search": "The learned potential PET-MAD relaxed 32 starts, which were made by docking it at random sites. It then tried 16 changes to the lowest. Another learned potential relaxed 96 more starts. DFT relaxed 5 of the proposed structures.", "known_errors": ["Against 9 binding energies of H, O and small molecules on Ru, Rh and Ir, derived from measurements, the mean absolute error was 0.33 eV (29% of the mean size) in rev-vdW-DF2, 0.49 (43%) in r²SCAN+rVV10, 0.33 (29%) in optB88-vdW and 0.29 (25%) in RPBE. In rev-vdW-DF2, all of them were too strong. RPBE's error is mostly that of NH₃ and two alkanes, which it binds too weakly or not at all. In rev-vdW-DF2, 7 differences between them of over 0.2 eV (0.61 on average) were 25% off, and 100% had the right sign. So rev-vdW-DF2 missed our pass mark (0.2 eV and 25%, with differences under 50% off and 85% right in sign). Trends between faces are barely tested. No measured case had a halogen, a precursor or a large ligand, or was on Mo or a compound.", "A random 75 early fragments were searched again, about three times as hard and from another seed. In rev-vdW-DF2 that found a state over 0.1 eV lower (3% of a mean formation energy) in 6 of them, by at most 0.8 eV. The larger ones among them had had about 50 to 65 starts on PET-MAD, where later ones have 112."], "formation_energy_eV": {"reaction": "SiH4(g) → SiH3* + 0.5 H2(g)", "rev-vdW-DF2": -1.18, "r²SCAN+rVV10": -1.31, "optB88-vdW": -0.98, "RPBE": -0.67, "range": "0.64 eV, 62% of their mean size (0.33 eV without RPBE)", "signs": "agree"}, "in_rev-vdW-DF2": {"bonded": "Si to 2 Mo and 2 Si; H to 1 Mo (×2)", "bonds_to_the_slab_Å": {"Si1–Mo(s)": [2.49, 2.49], "Si1–Si(s)": [2.53, 2.54], "H2–Mo(s)": [1.8], "H4–Mo(s)": [1.8]}, "own_bonds_Å": {"Si1–H2": 1.76, "Si1–H3": 1.48, "Si1–H4": 1.76}, "bader_charge_e": -0.31, "bader_charges_e": {"Si1": 1.23, "H2": -0.47, "H3": -0.61, "H4": -0.47}, "work_function_eV": {"clean": 4.7, "with_it": 4.53}, "d_band_centre_of_the_bonded_atoms_when_clean_eV": -0.28, "largest_move_of_a_slab_atom_Å": 0.16, "wavenumbers_cm-1": "89 219 345 446 555 585 675 915 973 1601 1620 2189", "poses_and_their_eV_above_it_on_the_structures_mesh": [["Si to 2 Mo and 2 Si; H to 1 Mo (×2)", 0.0], ["Si to 2 Mo and 2 Si; H to 1 Mo", 0.19], ["Si to 3 Mo and 1 Si; H to 1 Mo", 0.37], ["Si to 1 Mo and 1 Si; H to 1 Mo", 0.43]], "structure_Å": "Si1 0.00 0.00 1.41; H2 0.54 -1.67 1.31; H3 0.00 0.00 2.89; H4 -0.55 1.67 1.31; Mo(s) 0.39 -1.58 -0.48; Mo(s) -0.39 1.57 -0.48; Si(s) -2.03 -0.64 0.02; Si(s) 2.02 0.63 0.02"}, "run_times": ["a search for a fragment's poses with the learned potential PET-MAD (76 atoms): 140 s on 16 vCPUs (AMD EPYC).", "relaxations with a learned potential, and not DFT (76 atoms): 9 s on one shared H100.", "rev-vdW-DF2 relaxation of a slab, 6 runs (72 to 76 atoms): 31 to 148 s each on 16 vCPUs (AMD EPYC, Intel Xeon).", "rev-vdW-DF2 single point on a slab, with a search for lower electronic states, 3 runs (72 to 76 atoms): 19 to 424 s each on 16 vCPUs (AMD EPYC).", "r²SCAN+rVV10 single point on a slab, with a search for lower electronic states, 2 runs (72 to 76 atoms): 95 to 229 s each on 16 vCPUs (AMD EPYC).", "optB88-vdW single point on a slab, with a search for lower electronic states, 2 runs (72 to 76 atoms): 30 to 77 s each on 16 vCPUs (AMD EPYC).", "RPBE single point on a slab, with a search for lower electronic states, 2 runs (72 to 76 atoms): 39 to 58 s each on 16 vCPUs (AMD EPYC).", "rev-vdW-DF2 force constants of an adsorbate by finite differences in the DFT code (76 atoms): 363 s on 16 vCPUs (AMD EPYC)."]}